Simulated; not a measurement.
{"formula": "Na2MnCl4", "space_group": "Pbam", "property": "altermagnetism and spin splitting", "method": {"name": "r²SCAN+U (U = 1.7 eV on Mn)", "program": "dft", "known_error": "Its classing of a given order agreed with a second analysis for all 137 antiferromagnets in our tests, and r²SCAN overstated the largest splitting by 40% in the one metal that we set against photoemission (Yang et al., arXiv:2405.12575)."}, "notes": ["These values belong to the calculated collinear order, which may well not be the real one, and another order would have others.", "A mean splitting is over a k-mesh with points where symmetry allows no splitting, which in our tests made it typically 5% too low, and can hide most of a small one.", "The remaining notes are on the crystal's structure and ground state.", "A real form can lie above another if it is made at high pressure or temperature. DFT can also misrank two forms, as r²SCAN puts rutile above anatase, and hcp Co above bcc.", "In our tests on five chlorides and bromides, the gap in r²SCAN with a U was up to 1.5 eV too narrow.", "r²SCAN+U can choose the wrong magnetic order, or give one to a crystal that really has none."], "caution": "Some of these results are doubtful; see the notes after them.", "values": {"is_altermagnet": true, "largest_spin_moment_within_a_sphere_μB": 4.49, "wave_type": "d", "mean_splitting_in_the_top_1_eV_of_filled_states_eV": 0.003, "mean_splitting_in_the_bottom_1_eV_of_empty_states_eV": 0.002, "largest_splitting_in_those_filled_states_eV": 0.026, "is_clearly_below_other_sorts_of_order": false, "best_other_order_less_best_altermagnet_meV_per_magnetic_atom": 0.0}, "structure": {"cell": {"a": 6.918, "b": 11.899, "c": 3.845}, "sites": [["Na", "4g", 0.086, 0.319, 0], ["Mn", "2b", 0, 0, 0.5], ["Cl", "4g", 0.2405, 0.044, 0], ["Cl", "4h", 0.1223, 0.8018, 0.5]], "relaxed_in": "r²SCAN+U (U = 1.7 eV on Mn)", "starting_structure": "a measured one from the Crystallography Open Database"}, "ground_state": {"method": "r²SCAN+U", "program": "dft", "energy_above_hull_meV_per_atom": 8, "magnetic_order": "antiferromagnetic", "kind_of_order_is_decided_in_this_method": false}, "notes_on_the_results": {"notes": ["In the calculated order, spins are parallel out to 3.84 Å, and opposed in all of the Mn–Mn pairs at 6.88 Å and in none at 6.92 Å. The real crystal's pattern can be another.", "It is an altermagnet, of d-wave type. No translation or inversion takes one spin's atoms to the other's, but a twofold screw rotation does. So the two spins' bands are split, with a sign that changes across two surfaces through Γ. Of the orders that were searched, the best that isn't an altermagnet lies within 0.5 meV per Mn of it, which is too close to rank. That compares the best order of each sort on the structure and k-points of the search's rougher runs, and so leaves out what each gains by relaxing. The two oppose about the same shares of the near pairs of spins, so a list of orders by those shares may show them as one. An order that alternates from cell to cell is no altermagnet. For each of the 7 distinct ways to double the cell, the one that is most like this order was also run, with no atom moved from this order's own relaxed structure. The lowest of those, which alternates across the (100) planes, lies within 0.5 meV per Mn of it, which is too close to rank. The energy that is given for the best other order counts the lowest of the doubled cells too.", "The splittings leave out spin–orbit coupling, and are between each band and the same band of the other spin at its k-point. The largest splitting found in the top 1 eV of the filled states is 0.026 eV, between −0.09 and −0.06 eV from the valence top, at a point near k = (0.33, 0.33, 0.06). Bands are paired in order of energy, which understates a splitting where they cross. Here k is in the reciprocal axes of the conventional cell.", "The remaining notes are on the crystal's structure and ground state.", "The crystal lies 8 meV per atom above another structure of this formula, one from Alexandria in space group Cmmm.", "The magnetic order is undecided, since the lowest states are too close to rank with confidence.", "The gap depends on the order: in r²SCAN+U and on the same k-points, another state, with a net moment of 5.0 μB per formula unit, has a gap that is 0.11 eV narrower."]}, "run_times": {"this_property": ["r²SCAN+U single point, 8 runs (spin-polarised): from 13 s (14 atoms, 96 k-points) to 25 s (28 atoms, 48 k-points) on 16 vCPUs (AMD EPYC), summing to 2.6 min."]}}